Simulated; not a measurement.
{"step": "SiH3Cl* → SiH3* + Cl*", "face": "tetragonal WSi₂(112)", "about": "Part of a network of reactions for the thermal atomic layer deposition of WSi2 on itself. The slab was cut from the crystal at rev-vdW-DF2's lattice (a = 3.226, c = 7.858 Å), and is 8.4 Å thick, with its lowest 57% of atoms held and Si outermost. In rev-vdW-DF2 it had the lowest surface energy of 19 endings of 9 low-index faces that aren't polar, each in its smallest cell, at chemical potentials midway between those of the film's equilibria with its two neighbouring solids. In rev-vdW-DF2's tests of this slab with Cl, CO and an adatom, a finer k-mesh than the energies' moved an energy of adsorption by up to 0.005 eV (0.3%), a wider cell (where the site was the same) by 0.04 eV (2.4%), and more held layers by 0.09 eV (5.5%), where the percentages are of those energies' mean size. Its outer atoms shift off their symmetric places, in patterns that lie within 0.02 eV a cell of one another. The film is taken to be this form of the crystal, though it may grow in another, or be amorphous.", "method": "Plane-wave PAW DFT in our DFT code. rev-vdW-DF2 made the structures and vibrations, from starts that learned potentials proposed, and r²SCAN+rVV10, optB88-vdW and RPBE are single points on those structures. optB88-vdW is close kin to rev-vdW-DF2, so their agreement shows little, and RPBE has no dispersion, so it binds large fragments too weakly. A star marks what is adsorbed. Each fragment is alone in its cell on a clean face, where a film that grows is crowded and rough. Energies are electronic, with no zero-point energy unless they say so. The slab is W24Si60, with its lowest 48 atoms held, in a cell of 1.24 nm² by 27.5 Å, with a dipole correction. Its k-mesh is 2×2 shifted for structures and 3×3 for energies, which are extrapolated from a Gaussian smearing of 0.2 eV. Each energy had a search for lower electronic states. rev-vdW-DF2's also tested for a magnet, and the other methods have spin only where it found one. Wavenumbers are with the slab held still, so by the reduced mass the stretch of a bond to one of its atoms is too low, by up to about half where that atom is much the lighter. Reactants and products are each at their lowest found, and apart, from runs that aren't among those timed here. For a metal complex that any cycle doses, a whole silane, H2, O2, O3 and N2O, that is only among the forms in which it lands from the gas. Free molecules and solids were relaxed in rev-vdW-DF2 too, in cells and meshes of their own, and each method has one cutoff for them and the slab. Atoms count as bonded within 1.22 times the sum of their covalent radii plus 0.1 Å, and hollows of different stacking aren't told apart.", "search": "The learned potential PET-MAD began 18 scans and 40 guesses with the bonds half made, and refined the lowest, which it also tried at 24 other places. Another learned potential climbed from 32 copies of the lowest tops. DFT tried 2 of the lowest paths, and a lower one may exist. Moves between sites and conformers are taken to be faster than the step. One calculator jumped between all these structures, which is the likely cause of any warning on its trajectory's energy.", "known_errors": ["Against 15 barriers of small molecules on Ru, Rh, Ir and NiAl, derived from measurements (three are those of functionals that match molecular beams, one of them RPBE), the mean absolute error was 0.41 eV (46% of the mean size) in rev-vdW-DF2, 0.50 (55%) in r²SCAN+rVV10, 0.35 (39%) in optB88-vdW and 0.16 (18%) in RPBE. On average rev-vdW-DF2 put the 7 from the gas 0.56 eV (77%) too low, the 5 splittings on the surface 0.29 eV (31%) too low and the 3 recombinations 0.28 eV (22%) too high. In rev-vdW-DF2, 29 differences between them of over 0.2 eV (0.87 on average) were 58% off, and 86% had the right sign. So rev-vdW-DF2 missed our pass mark (0.2 eV and 25%, with differences under 50% off and 85% right in sign). RPBE met it. Trends between faces are barely tested. No measured case had a halogen, a precursor or a large ligand, or was on Mo or a silicide.", "A random 162 steps were searched again on PET-MAD alone, about three times as hard and from another seed. In rev-vdW-DF2 its top was over 0.1 eV lower (about 14% of a typical barrier) in 24, and that much higher in 11. Only 10 of the lower ones were converged saddles that lead to the products, and those were at most 0.5 eV lower.", "As a test of the program alone, VASP made r²SCAN+rVV10 single points on the same structures for 1099 steps of smaller fragments without spin. Its barriers differed from our DFT code's by a mean 0.004 eV (0.6% of their mean size), and by at most 0.03."], "outcome": "The top is a saddle that was converged on DFT's forces, with a negative curvature along its mode. DFT relaxations from its two sides gave the structures before and after it. Those could stop at 0.05 eV/Å, so either may be a shelf and no true minimum.", "top_above_the_reactants_eV": {"rev-vdW-DF2": 0.27, "r²SCAN+rVV10": 0.32, "optB88-vdW": 0.34, "RPBE": 0.45, "range": "0.18 eV, 52% of their mean size (0.07 eV without RPBE)"}, "top_above_the_free_molecule_eV": {"rev-vdW-DF2": -0.07, "r²SCAN+rVV10": -0.03, "optB88-vdW": -0.06, "RPBE": 0.6, "range": "0.67 eV, 353% of their mean size (0.04 eV without RPBE)", "signs": "differ, but only by RPBE's"}, "reaction_energy_eV": {"rev-vdW-DF2": -1.28, "r²SCAN+rVV10": -1.43, "optB88-vdW": -1.26, "RPBE": -1.3, "range": "0.17 eV, 13% of their mean size (0.17 eV without RPBE)", "signs": "agree"}, "rates": {"about": "By transition-state theory, at kT/h over the highest in free energy of the top and the two sides, with no tunnelling, diffusion or count of equivalent paths. Where two fragments meet, a constant is per site, and is to be multiplied by both coverages. The adsorbate's atoms vibrate harmonically on a rigid slab, with imaginary modes and those under 50 cm⁻¹ raised to that, which understates the entropy of what is loosely bound.", "°C": [200, 300, 400], "forward": {"rev-vdW-DF2_zero_point_change_to_the_top_eV": -0.02, "rev-vdW-DF2_prefactor_over_the_top_at_300_°C_per_s": "1.7e+11", "log10_rate_constant_per_s": {"rev-vdW-DF2": [8.7, 9.1, 9.4], "r²SCAN+rVV10": [8.1, 8.7, 9.0], "optB88-vdW": [7.9, 8.5, 8.9], "RPBE": [6.7, 7.5, 8.0], "range": [2.0, 1.6, 1.4], "range_without_RPBE": [0.8, 0.6, 0.5]}}, "backward": {"rev-vdW-DF2_zero_point_change_to_the_top_eV": 0.0, "rev-vdW-DF2_prefactor_over_the_top_at_300_°C_per_s": "5.9e+11", "log10_rate_constant_per_s": {"rev-vdW-DF2": [-4.7, -1.8, 0.2], "r²SCAN+rVV10": [-6.8, -3.6, -1.3], "optB88-vdW": [-5.3, -2.3, -0.2], "RPBE": [-7.0, -3.7, -1.4], "range": [2.3, 1.9, 1.6], "range_without_RPBE": [2.1, 1.8, 1.5]}}, "from_the_gas": {"about": "Of an ideal gas that is trapped at every collision, and then either leaves or takes this step, on 15 sites a nm².", "collisions_per_site_and_s_at_10_Pa": [9900.0, 9000.0, 8300.0], "log10_chance_per_collision": {"rev-vdW-DF2": [-3.2, -3.2, -3.1], "r²SCAN+rVV10": [-3.6, -3.5, -3.4], "optB88-vdW": [-3.4, -3.3, -3.2], "RPBE": [-10.3, -9.0, -8.1], "range": [7.1, 5.8, 5.0], "range_without_RPBE": [0.4, 0.3, 0.3]}}}, "in_rev-vdW-DF2": {"apart": {"SiH3Cl*": "no bond to the slab", "Cl*": "Cl to 1 Si", "SiH3*": "Si to 1 Si"}, "along_the_path": {"before": {"eV_against_the_top_on_the_structures_mesh": -0.28, "parting_Si1–Cl5_Å": 2.09, "bonded": "no bond to the slab"}, "top": {"eV_against_the_top_on_the_structures_mesh": 0.0, "parting_Si1–Cl5_Å": 2.26, "bonded": "Cl to 1 Si"}, "after": {"eV_against_the_top_on_the_structures_mesh": -1.52, "parting_Si1–Cl5_Å": 4.52, "bonded": "Si to 1 Si; Cl to 1 Si"}}, "at_the_top": {"bonds_to_the_slab_Å": {"Cl5–Si(s)": [2.51]}, "own_bonds_Å": {"Si1–H2": 1.49, "Si1–H3": 1.49, "Si1–H4": 1.49, "Si1–Cl5": 2.26}, "bader_charge_e": -0.15, "bader_charges_e": {"Si1": 2.45, "H2": -0.64, "H3": -0.63, "H4": -0.64, "Cl5": -0.69}, "work_function_eV": {"clean": 4.63, "with_it": 4.53}, "largest_move_of_a_slab_atom_Å": 0.15, "wavenumbers_cm-1": "146i 60 78 116 152 261 343 579 685 734 742 942 2038 2136 2165", "structure_Å": "Si1 0.00 0.00 2.29; H2 -1.19 -0.86 2.08; H3 0.91 0.79 1.41; H4 -0.02 0.57 3.67; Cl5 1.43 -1.74 2.46; Si(s) 1.69 -1.91 -0.03"}}, "notes": ["SiH3Cl* is taken as it lands from the gas, with no full bond from its Si to the slab. A form with one may be much lower, and may be the one in which it lands on another face.", "In RPBE the reactant lies above the free molecule at this structure, so that method's rates here mean little."], "run_times": ["a search for a fragment's poses with the learned potential PET-MAD (89 atoms): 133 s on 16 vCPUs (AMD EPYC).", "a search for a step's saddles with the learned potential PET-MAD (89 atoms): 1,237 s on 16 vCPUs (AMD EPYC).", "rev-vdW-DF2 search for a saddle and its ends in our DFT code, with the learned potential PET-MAD choosing the steps (89 atoms): 802 s on 16 vCPUs (AMD EPYC).", "rev-vdW-DF2 relaxation of a slab in our DFT code (84 atoms): 26 s on 16 vCPUs (AMD EPYC).", "rev-vdW-DF2 single point on a slab in our DFT code, with a search for lower electronic states, 3 runs (84 to 89 atoms): 15 to 342 s each on 16 vCPUs (AMD EPYC).", "r²SCAN+rVV10 single point on a slab in our DFT code, with a search for lower electronic states, 2 runs (84 to 89 atoms): 90 to 133 s each on 16 vCPUs (AMD EPYC).", "optB88-vdW single point on a slab in our DFT code, with a search for lower electronic states, 2 runs (84 to 89 atoms): 30 to 87 s each on 16 vCPUs (AMD EPYC).", "RPBE single point on a slab in our DFT code, with a search for lower electronic states, 2 runs (84 to 89 atoms): 39 to 40 s each on 16 vCPUs (AMD EPYC, Intel Xeon).", "searches for saddles and their ends with a learned potential, and not DFT (89 atoms): 22 s on one shared H100.", "rev-vdW-DF2 force constants of an adsorbate by finite differences in our DFT code (89 atoms): 466 s on 16 vCPUs (AMD EPYC)."]}